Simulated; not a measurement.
{"formula": "CeThN3H", "space_group": "P3m1", "property": "refractive index and optical absorption", "method": {"name": "r²SCAN by independent particles, moved to HSE06's gap, without excitons, local fields, phonons or spin–orbit coupling", "program": "dft", "known_error": "In our tests on 54 crystals with direct gaps over 1.2 eV, it missed the refractive index measured below the gap by 3% on average, while Abbe numbers were about a quarter too high, and absorption near the edge was often only half the measured."}, "notes": ["r²SCAN misplaces the f levels of Ce, so the transitions from or to them are unreliable.", "The onsets share the error of HSE06's gap. In our three tests on gaps that end in an empty f level, HSE06 without spin–orbit coupling lay 0 to 1.1 eV above the measured optical gap.", "The remaining notes are on the crystal's structure and ground state.", "The gap in r²SCAN is typically 20 to 30% too narrow, by our tests."], "caution": "Some of these results are doubtful; see the notes after them.", "structure": {"cell": {"a": 3.952, "c": 6.136}, "sites": [["Ce", "1a", 0, 0, 0], ["Th", "1b", "1/3", "2/3", 0.4746], ["N", "1a", 0, 0, 0.3553], ["N", "1b", "1/3", "2/3", 0.0659], ["N", "1c", "2/3", "1/3", 0.6932], ["H", "1c", "2/3", "1/3", 0.8598]], "relaxed_in": "r²SCAN", "starting_structure": "a calculated one, made by putting other elements into a structure from the Materials Project or the Crystallography Open Database and relaxing it with the learned potential PET-OMat"}, "values": {"refractive_index_at_long_wavelengths": 2.79, "electronic_permittivity": 7.78, "refractive_index_at_589_nm": 3.17, "refractive_index_at_589_nm_by_polarisation": {"across c": 3.22, "along c": 3.06}, "birefringence_at_long_wavelengths": 0.08, "birefringence_at_589_nm": 0.166, "abbe_number": null, "onset_of_direct_absorption_at_1_per_μm_eV": 2.42, "onset_above_band_gap_eV": 0.2, "onset_of_direct_absorption_at_10_per_μm_eV": 2.47, "direct_absorption_at_589_nm_per_μm": 0, "efficiency_of_an_ideal_solar_cell_0.5_μm_thick_by_direct_absorption_percent": 12.7}, "ground_state": {"method": "r²SCAN", "program": "dft", "energy_above_hull_meV_per_atom": 16, "magnetic_order": "none"}, "notes_on_the_results": {"notes": ["Every transition is moved up by 1.02 eV, which makes the least direct gap 2.42 eV, as in HSE06. The band gap in HSE06 is 2.23 eV, and without phonons nothing is absorbed between the two.", "The transition across r²SCAN's least direct gap, at K, is weak: its Kane energy 2|p|²/m is 0.22 eV, as a mean over polarisations (0.33 across c and 0.00 along c). No transition at that point up to 3.0 eV higher has a mean Kane energy of 1 eV. But absorption is strong just above that gap, so the transition across the least direct gap doesn't describe the edge.", "The polarisations' onsets lie close together: their spread, from where one reaches 1 per μm to where all do, is 0.07 eV.", "Up to 9 eV, the mean ε₂, smoothed by 0.1 eV, has peaks of 9.0 at 3.3 eV, 5.2 at 5.2 eV, 7.4 at 6.3 eV and 8.7 at 7.7 eV.", "The mean index rises by 0.4661 from 656 to 486 nm, for an Abbe number of 4.7, which doesn't count, since the crystal absorbs at or near those wavelengths.", "Sunlight (AM1.5G) offers 10.1 mA/cm² above the band gap of 2.23 eV, of which a film 500 nm thick on a mirror, with no reflection at its front, absorbs 7.2 by direct transitions. With only the radiative loss of a perfect absorber with that gap, a film's efficiency would be 12.7%.", "Spin–orbit coupling, which is left out, narrows the least direct gap by 0.11 eV, and may move the onsets by as much."]}, "run_times": {"this_property": ["HSE06 single point with band energies (6 atoms, 240 k-points, bands at 4 k-points): 77 s on 16 vCPUs (Intel Xeon).", "r²SCAN single point with independent-particle optics (6 atoms, 240 k-points, 63 bands, k·p interpolation between the k-points): 11 s on 4 vCPUs (AMD EPYC).", "r²SCAN single point with independent-particle optics (6 atoms, 240 k-points, 1 k-point for the optics, 33 empty bands): 17 s on 4 vCPUs (Intel Xeon).", "Together these used 22 vCPU-minutes."]}}